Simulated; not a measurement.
{"formula": "SrCaO2", "space_group": "P4/mmm", "property": "electric field gradients and quadrupole couplings", "method": {"name": "r²SCAN", "program": "dft", "known_error": "In our tests on 74 crystals, 83 quadrupole couplings of various elements lay typically 10% from the measured ones, and within 25% four times in five, though small ones can be far off."}, "notes": ["The gradients are for atoms at rest. Vzz is the tensor's principal value of largest size. A coupling is the size of eQVzz/h, for the isotope's tabulated quadrupole moment Q (Stone, IAEA, INDC(NDS)-0833, 2021). A site's number counts its element's sites in the structure's order.", "The remaining notes are on the crystal's structure and ground state.", "The gap in r²SCAN is typically 20 to 30% too narrow, by our tests."], "caution": "The crystal's structure or ground state is in some doubt; see the notes after the results.", "values": {"sites": {"Sr": {"Vzz_1e21_V_per_m2": -0.073, "asymmetry": 0.0, "isotope": "87Sr", "quadrupole_coupling_size_MHz": 0.536, "highest_NQR_line_MHz": 0.089}, "Ca": {"Vzz_1e21_V_per_m2": -0.079, "asymmetry": 0.0, "isotope": "43Ca", "quadrupole_coupling_size_MHz": 0.078, "highest_NQR_line_MHz": 0.017}, "O1": {"Vzz_1e21_V_per_m2": -2.8, "asymmetry": 0.0, "Vzz_axis": "along c (towards a neighbouring Sr)", "isotope": "17O", "quadrupole_coupling_size_MHz": 1.73, "highest_NQR_line_MHz": 0.52}, "O2": {"Vzz_1e21_V_per_m2": 2.78, "asymmetry": 0.0, "Vzz_axis": "along c (towards a neighbouring Ca)", "isotope": "17O", "quadrupole_coupling_size_MHz": 1.72, "highest_NQR_line_MHz": 0.517}}}, "structure": {"cell": {"a": 3.534, "c": 4.993}, "sites": [["Sr", "1a", 0, 0, 0], ["Ca", "1d", 0.5, 0.5, 0.5], ["O", "1b", 0, 0, 0.5], ["O", "1c", 0.5, 0.5, 0]], "relaxed_in": "r²SCAN", "starting_structure": "a calculated one from the Materials Project"}, "ground_state": {"method": "r²SCAN", "program": "dft", "energy_above_hull_meV_per_atom": 54, "magnetic_order": "none"}, "notes_on_the_results": {"notes": ["By Löwdin's projections, O1's p orbital along the axis of Vzz holds 1.71 electrons, and the two across it 1.67 each on average; O2's p orbital along the axis of Vzz holds 1.65 electrons, and the two across it 1.69 each on average. These counts move charge from anions to cations, so they compare only between sites with like neighbours, and to about 0.03 electron. In our tests an imbalance of under 0.2 electron followed the gradient poorly.", "The remaining notes are on the crystal's structure and ground state.", "Another structure of this formula, one from Alexandria in space group R-3m, lies 26 meV per atom below the crystal."]}, "run_times": {"this_property": ["r²SCAN single point with electric field gradients (4 atoms, 576 k-points): 4 s on 4 vCPUs (AMD EPYC).", "r²SCAN single point (4 atoms, 576 k-points): 5 s on 4 vCPUs (AMD EPYC).", "Together these used 36 vCPU-seconds."]}}